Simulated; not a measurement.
{"subject": "A step of wet etching: the Si–Br bond of SiH₃–Br, attacked in water by H₃O⁺ (hydrolysis), with 3 further water molecules", "context": "The molecule can be a dissolved product of etching. The etchant is met in acid baths. Clusters and etchants are crossed systematically, so this needn't be a workable etch, and one step's rate isn't a film's etch rate.", "cluster_smiles": "[SiH3:1][Br:2]", "etchant_smiles": "[OH3+:3]", "numbered_atoms": "1 is the centre, 2 leaves it, and 3 or an atom like it attacks. Protons on N, O, S and halogens are free to move, so the names are of the starting forms.", "total_charge": 1, "method": {"search": "A learned potential (OrbMol-v2), with a correction for the solvent that we fitted to DFT, searched at random for the complexes, intermediates and saddles, with protons passing directly or by way of the other molecules. It kept only paths on which the named etchant breaks the named bond, though a water may bind the centre too, and which leave the cluster's other bonds whole. So an attack by another of the molecules, on another bond or on a capping group may be faster. Most of that search ran on a quicker network that we taught to copy the potential, which then refined the lowest. All structures are closed shells, so no path by way of radicals, or of the solid's own electrons and holes, was searched.", "structures_and_vibrations": "B3LYP-D4 in PySCF, in a C-PCM continuum of water with SMD's radii (but at least 2 Å for metals), then converged the lowest candidates, followed each saddle downhill to both its ends by relaxations in short steps, and gave the vibrations, by differences of its forces. Its basis is def2-SVP on H to F, and def2-TZVP on heavier atoms without the main groups' f functions, with diffuse functions on N, chalcogens and halogens. Every structure, vibration and energy here is from DFT or beyond. ", "energies": "Final energies are single points by PySCF, in the def2-TZVPD basis with density fitting, in SMD's continuum of water at 25 °C, with SMD18's radii for Br and I and at least 2 Å for each metal. Elements past Kr have def2's scalar-relativistic core potentials, and there is no other relativity, no spin–orbit coupling and no counterpoise correction. The second continuum is C-PCM, with 1.2 times the van der Waals radii (1.32 Å for H, and at least 2.4 Å for metals) and no surface tensions. The values in a vacuum are on the same structures. There most ions with two or more negative charges don't bind their last electrons, which only the basis holds in. CCSD(T) is a composite estimate of its basis limit in a vacuum, with ωB97M-V's solvation energy added: Hartree–Fock in quadruple zeta, MP2's correlation extrapolated from triple and quadruple zeta (both by PySCF), and Psi4's DLPNO-CCSD(T) less its local MP2 in triple zeta, with its normal cut-offs, but for a tight one on pairs and looser ones on triples. The bases are jun-cc-pV(n+d)Z for H, B to F and Al to Cl, cc-pwCVnZ for the d block, and aug-cc-pwCVnZ less its highest diffuse shell for the heavier p block, with core potentials from Cu on. The d block's outer cores and the heavier p block's d shells are correlated, and other cores are frozen. On 14 small reactions of ours, the local approximation was 0.014 eV (0.6% of their mean size) from canonical CCSD(T) on average, and at most 0.04 eV (3%), and bound every complex a little too weakly.", "charges_and_bond_orders": "Charges, Wiberg's bond orders (both in intrinsic atomic orbitals) and frontier levels are ωB97M-V's in SMD. Atoms are numbered by their lines in that point's own structure, and angles are in degrees.", "free_energies": "A free energy adds to each method's energy the zero-point and thermal terms of a rigid rotor and harmonic oscillator, with Grimme's free-rotor entropy for soft modes, at 1 mol/L. Each state is the lowest arrangement that was found for it, with no symmetry number or entropy of conformers, so values are for one bond. Changes of conformer and of hydrogen bonds, the moves of protons away from an intermediate's centre or within the reactants' and products' complexes, and a metal's uptake of water are all taken to be fast.", "barriers_and_rates": "The barrier is the largest rise in free energy along the path, from the separate reactants, their complex, or any intermediate that is reached before that rise's top. B3LYP-D4, with estimated thermal terms, judges which minima off the path are so reached. But where such a minimum seemed deep enough to raise the barrier, and its way in lay within about 30 kJ/mol of that top, ωB97M-V at 25 °C settles it for all methods. Every method's barrier is along the path that is lowest by ωB97M-V, which needn't be its own lowest. Rates are Eyring's, with no tunnelling or recrossing. The continuum is that of pure water at 25 °C at every temperature, which is a rough stand-in for a hot or concentrated bath, and its own entropy is counted in the energy. Bringing molecules together costs a gas's entropy here, so a barrier from the separate reactants probably grows too fast with temperature, by roughly 15 kJ/mol in 100 K, and these rates give no reliable activation energy."}, "known_errors": "These calculations missed their check against measurements, in every method. On 31 measured rates of molecules in water, ωB97M-V's barriers are 13 kJ/mol (17%) off on average, which is over a hundredfold in rate. It orders 49 of 53 clearly different pairs of molecules' rates rightly, but its differences are about as far off as the measured ones are large. Against 19 etch rates of Si, Ge and their compounds, each taken as one site's barrier, it's 27 kJ/mol (30%) off, and orders only 16 of 21 clear pairs rightly, so it doesn't predict selectivities. Its 22 activation energies are 30 kJ/mol (51%) too low on average. No molecule tested an oxidation, fluoride's attack on Si, or any bond of Si or Ge but Si–O, and nothing tested HfO₂, ZrO₂, a low-k film or any III–V compound but AlN. H₃O⁺ has to stay beside the bond, and one of its own few waters attacks, so its barrier is probably higher than in a bath. Water's own path also runs in such a bath, so a barrier above water's doesn't mean that this etchant slows the step. In our own tests, three new searches in place of the one, with an earlier and less thorough way of following them up, moved 102 barriers by 4 kJ/mol (6%) on average, 13 of them by over 10, and by at most 26. Converging and vibrating the structures again in a triple-zeta basis on every atom moved 21 smaller cases' barriers by 1.2 kJ/mol (1.4%) on average, and by at most 4. The forces leave out the grid's response. Adding it, on a finer grid, moved 34 structures' free energies by 0.3 kJ/mol on average (0.4% of a typical barrier), and by at most 3.", "separate_reactants": {"about": "The zero of every level is the cluster alone at 1 mol/L, and the etchant together with its waters at 1 mol/L, each in the continuum.", "cluster": {"centre": "Si1", "centre's_charge": 0.74, "centre's_neighbours": [{"atoms": "Si1–Br2", "group": "Br, which leaves", "length_ang": 2.266, "bond_order": 0.91, "charge": -0.33, "hydrogen_bonds_accepted": 0}, {"atoms": "Si1–H3", "group": "H", "length_ang": 1.477, "bond_order": 0.93, "charge": -0.14, "angle_from_the_leaving_atom": 107}, {"atoms": "Si1–H4", "group": "H", "length_ang": 1.477, "bond_order": 0.93, "charge": -0.14, "angle_from_the_leaving_atom": 107}, {"atoms": "Si1–H5", "group": "H", "length_ang": 1.477, "bond_order": 0.93, "charge": -0.14, "angle_from_the_leaving_atom": 107}], "highest_filled_eV": -10.611, "lowest_empty_eV": 0.806}, "etchant_with_its_waters": {"molecules": "H₃O⁺ + 3 H₂O", "highest_filled_eV": -12.24, "imaginary_modes_counted_as_real_per_cm": ["30i"]}}, "mechanism": "associative: the centre takes a new group, and the bond breaks afterwards", "lowest_path_found": [{"point": "the reactants' complex", "molecules": "SiH₃Br + H₃O⁺ + 3 H₂O", "free_energy_at_25_C_kJ_per_mol": {"ωB97M-V": 32.4, "PBE0-D3(BJ)": 31.6, "r²SCAN-D4": 32.9, "CCSD(T)": 35.0, "ωB97M-V in C-PCM": 38.4}, "energy_without_thermal_terms_by_ωB97M-V_kJ_per_mol": -19.0, "centre": "Si1", "centre's_charge": 0.74, "centre's_neighbours": [{"atoms": "Si1–Br2", "group": "Br, which leaves", "length_ang": 2.3, "bond_order": 0.85, "charge": -0.37, "hydrogen_bonds_accepted": 0}, {"atoms": "Si1–H7", "group": "H", "length_ang": 1.473, "bond_order": 0.93, "charge": -0.14, "angle_from_the_leaving_atom": 104}, {"atoms": "Si1–H8", "group": "H", "length_ang": 1.473, "bond_order": 0.93, "charge": -0.14, "angle_from_the_leaving_atom": 104}, {"atoms": "Si1–H9", "group": "H", "length_ang": 1.473, "bond_order": 0.94, "charge": -0.14, "angle_from_the_leaving_atom": 104}]}, {"point": "held point 1", "what": "No lower saddle was found for this part, in which Si1–O6 forms. In its place this is the structure relaxed with Si1–O6 held apart, from which DFT falls to the bonded side when it's let go.", "force_left_on_that_bond_eV_per_ang": 0.07, "free_energy_at_25_C_kJ_per_mol": {"ωB97M-V": 54.4, "PBE0-D3(BJ)": 53.0, "r²SCAN-D4": 54.3, "LC-ωPBE-D3(BJ)": 54.0, "CCSD(T)": 56.7, "ωB97M-V in C-PCM": 64.8}, "energy_without_thermal_terms_by_ωB97M-V_kJ_per_mol": 4.5, "centre": "Si1", "centre's_charge": 0.72, "centre's_neighbours": [{"atoms": "Si1–Br2", "group": "Br, which leaves", "length_ang": 2.283, "bond_order": 0.88, "charge": -0.32, "hydrogen_bonds_accepted": 1}, {"atoms": "Si1–O6", "group": "OH₂", "length_ang": 3.368, "bond_order": 0.03, "charge": -0.82, "hydrogen_bonds_accepted": 0, "angle_from_the_leaving_atom": 172}, {"atoms": "Si1–H7", "group": "H", "length_ang": 1.474, "bond_order": 0.94, "charge": -0.14, "angle_from_the_leaving_atom": 106}, {"atoms": "Si1–H8", "group": "H", "length_ang": 1.475, "bond_order": 0.94, "charge": -0.12, "angle_from_the_leaving_atom": 106}, {"atoms": "Si1–H9", "group": "H", "length_ang": 1.474, "bond_order": 0.94, "charge": -0.14, "angle_from_the_leaving_atom": 106}]}, {"point": "intermediate 1", "what": "an adduct", "molecules": "SiH₅OBr + H₃O⁺ + 2 H₂O", "free_energy_at_25_C_kJ_per_mol": {"ωB97M-V": 44.6, "PBE0-D3(BJ)": 43.2, "r²SCAN-D4": 42.8, "LC-ωPBE-D3(BJ)": 47.2, "CCSD(T)": 52.9, "ωB97M-V in C-PCM": 53.1}, "energy_without_thermal_terms_by_ωB97M-V_kJ_per_mol": -19.6, "centre": "Si1", "centre's_charge": 0.81, "centre's_neighbours": [{"atoms": "Si1–Br2", "group": "Br, which leaves", "length_ang": 2.55, "bond_order": 0.53, "charge": -0.55, "hydrogen_bonds_accepted": 1}, {"atoms": "Si1–O6", "group": "OH₂", "length_ang": 1.975, "bond_order": 0.35, "charge": -0.69, "hydrogen_bonds_accepted": 0, "angle_from_the_leaving_atom": 176}, {"atoms": "Si1–H7", "group": "H", "length_ang": 1.47, "bond_order": 0.93, "charge": -0.16, "angle_from_the_leaving_atom": 90}, {"atoms": "Si1–H8", "group": "H", "length_ang": 1.469, "bond_order": 0.94, "charge": -0.14, "angle_from_the_leaving_atom": 92}, {"atoms": "Si1–H9", "group": "H", "length_ang": 1.468, "bond_order": 0.93, "charge": -0.15, "angle_from_the_leaving_atom": 89}], "imaginary_modes_counted_as_real_per_cm": ["26i"]}, {"point": "saddle 1", "what": "Between the two ends of its descents, Si1–Br2 breaks and H17 moves from O6 to O3.", "unstable_mode_per_cm": "432i", "that_mode_mostly_changes": ["O3–H17", "O6–H17"], "free_energy_at_25_C_kJ_per_mol": {"ωB97M-V": 52.5, "PBE0-D3(BJ)": 50.4, "r²SCAN-D4": 45.7, "LC-ωPBE-D3(BJ)": 55.8, "CCSD(T)": 62.9, "ωB97M-V in C-PCM": 61.8}, "energy_without_thermal_terms_by_ωB97M-V_kJ_per_mol": -4.6, "centre": "Si1", "centre's_charge": 0.93, "centre's_neighbours": [{"atoms": "Si1–Br2", "group": "Br, which leaves", "length_ang": 3.014, "bond_order": 0.24, "charge": -0.69, "hydrogen_bonds_accepted": 1}, {"atoms": "Si1–O6", "group": "OH₂", "length_ang": 1.772, "bond_order": 0.54, "charge": -0.76, "hydrogen_bonds_accepted": 0, "angle_from_the_leaving_atom": 171}, {"atoms": "Si1–H7", "group": "H", "length_ang": 1.47, "bond_order": 0.93, "charge": -0.16, "angle_from_the_leaving_atom": 78}, {"atoms": "Si1–H8", "group": "H", "length_ang": 1.466, "bond_order": 0.94, "charge": -0.15, "angle_from_the_leaving_atom": 76}, {"atoms": "Si1–H9", "group": "H", "length_ang": 1.47, "bond_order": 0.94, "charge": -0.14, "angle_from_the_leaving_atom": 85}], "other_changing_bonds": [{"atoms": "O3–H17", "length_ang": 1.248, "bond_order": 0.38}, {"atoms": "O6–H17", "length_ang": 1.173, "bond_order": 0.45}]}, {"point": "the products' complex", "molecules": "SiH₄O + Br⁻ + 2 H₃O⁺ + H₂O", "energy_without_thermal_terms_by_ωB97M-V_kJ_per_mol": -22.6, "centre": "Si1", "centre's_charge": 1.03, "centre's_neighbours": [{"atoms": "Si1–Br2", "group": "Br, which leaves", "length_ang": 4.184, "bond_order": 0, "charge": -0.73, "hydrogen_bonds_accepted": 2}, {"atoms": "Si1–O6", "group": "OH", "length_ang": 1.677, "bond_order": 0.7, "charge": -0.85, "hydrogen_bonds_accepted": 1}, {"atoms": "Si1–H7", "group": "H", "length_ang": 1.481, "bond_order": 0.92, "charge": -0.17}, {"atoms": "Si1–H8", "group": "H", "length_ang": 1.481, "bond_order": 0.92, "charge": -0.18}, {"atoms": "Si1–H9", "group": "H", "length_ang": 1.478, "bond_order": 0.94, "charge": -0.16}], "imaginary_modes_counted_as_real_per_cm": ["32i", "17i"]}], "barrier": {"range_over_the_methods_kJ_per_mol": 11.8, "that_range_as_percent_of_ωB97M-V's_barrier": 22, "by_ωB97M-V_it_runs": "from the separate reactants to held point 1", "its_parts_by_ωB97M-V_kJ_per_mol": {"energy_in_a_vacuum": 57.8, "the_continuum": -53.3, "zero_point_energy": 5.1, "thermal_enthalpy": 0.8, "minus_T_times_entropy": 44.0}, "the_same_rise_by_the_structures'_B3LYP-D4_kJ_per_mol": 55.5}, "rates": [{"celsius": 25, "barrier_by_ωB97M-V_kJ_per_mol": 54.4, "log10_of_the_rate_per_second_with_1_mol_per_L_of_etchant": {"ωB97M-V": 3.3, "PBE0-D3(BJ)": 3.5, "r²SCAN-D4": 3.3, "LC-ωPBE-D3(BJ)": 3.0, "CCSD(T)": 1.8, "ωB97M-V in C-PCM": 1.4}, "log10_of_the_dilute_rate_constant_from_the_separate_reactants_by_ωB97M-V_L_per_mol_s": 3.3}, {"celsius": 80, "barrier_by_ωB97M-V_kJ_per_mol": 62.8, "log10_of_the_rate_per_second_with_1_mol_per_L_of_etchant": {"ωB97M-V": 3.6, "PBE0-D3(BJ)": 3.8, "r²SCAN-D4": 3.6, "LC-ωPBE-D3(BJ)": 3.1, "CCSD(T)": 2.1, "ωB97M-V in C-PCM": 2.1}}, {"celsius": 160, "barrier_by_ωB97M-V_kJ_per_mol": 77.3, "log10_of_the_rate_per_second_with_1_mol_per_L_of_etchant": {"ωB97M-V": 3.6, "PBE0-D3(BJ)": 3.9, "r²SCAN-D4": 4.0, "LC-ωPBE-D3(BJ)": 3.2, "CCSD(T)": 2.4, "ωB97M-V in C-PCM": 2.5}}], "net_reaction": {"about": "That bond's reaction with the neutral reagent, between separate molecules in the continuum with no explicit water, each at 1 mol/L but for water, which is pure. Against eight measured equilibria, ωB97M-V's net reactions are 28 kJ/mol (109%) too favourable for the four in which HF replaces a borate's OH, and 6 (47%) off on average for the rest.", "smiles": "O + [SiH3]Br >> Br + O[SiH3]", "free_energy_at_25_C_kJ_per_mol": {"ωB97M-V": 4.6, "PBE0-D3(BJ)": 12.1, "r²SCAN-D4": 4.6, "LC-ωPBE-D3(BJ)": 7.1, "CCSD(T)": 6.7, "ωB97M-V in C-PCM": -2.0}, "energy_without_thermal_terms_by_ωB97M-V_kJ_per_mol": 18.6}, "starts_in_the_search": 12303, "doubts": ["Some of these results are doubtful; see the notes after them."], "series": ["Si–Br, with H or SiH₃ on the centre, in which what changes is the number of SiH₃ groups on the centre", "SiH₃–Br with each etchant"], "structures_ang": {"the separate cluster": ["Si 0.066 -0.167 0.071", "Br -0.707 1.794 -0.762", "H 0.302 0.038 1.514", "H 1.316 -0.482 -0.648", "H -0.977 -1.184 -0.174"], "the reactants' complex": ["Si -1.643 -1.295 -0.726", "Br -3.053 -2.758 0.351", "O 0.087 0.462 -1.909", "O 1.316 1.076 0.300", "O -0.514 1.935 1.885", "O 2.099 -1.165 1.282", "H -1.883 -0.007 -0.053", "H -0.302 -1.857 -0.496", "H -2.082 -1.334 -2.132", "H -0.351 1.208 -2.351", "H 0.875 0.876 -0.592", "H 0.649 0.056 -2.589", "H 0.587 1.437 0.926", "H 1.646 0.184 0.683", "H -1.369 1.557 1.620", "H -0.639 2.897 1.841", "H 1.561 -1.884 0.912", "H 3.015 -1.388 1.047"], "held point 1": ["Si -1.035 0.869 1.621", "Br 0.143 2.693 2.330", "O 0.244 -1.900 -0.706", "O 2.383 1.687 -0.383", "O 0.778 0.348 -1.792", "O -2.465 -1.842 0.227", "H -1.386 1.140 0.215", "H -2.220 0.774 2.495", "H -0.124 -0.280 1.770", "H -0.059 0.843 -1.857", "H 0.448 -2.646 -1.294", "H 0.784 -2.045 0.091", "H 1.950 2.101 0.385", "H 3.083 1.126 -0.008", "H 1.432 0.896 -1.184", "H 0.572 -0.563 -1.349", "H -1.562 -1.887 -0.147", "H -2.967 -1.316 -0.414"], "intermediate 1": ["Si -1.178 0.567 1.354", "Br -0.176 2.791 2.097", "O 0.017 -1.974 -0.994", "O 2.184 1.657 -0.048", "O 1.125 0.247 -1.813", "O -1.826 -1.212 0.790", "H -1.429 1.129 0.019", "H -2.239 0.637 2.368", "H 0.103 -0.089 1.646", "H 0.416 0.774 -2.225", "H -0.319 -2.464 -1.765", "H 0.667 -2.567 -0.579", "H 1.553 2.052 0.594", "H 2.817 1.151 0.489", "H 1.550 0.822 -1.025", "H 0.708 -0.616 -1.469", "H -1.230 -1.615 0.095", "H -2.742 -1.292 0.468"], "saddle 1": ["Si -1.837 0.057 0.353", "Br -1.323 2.420 2.151", "O 0.255 -1.673 -1.851", "O 1.477 2.031 0.835", "O 1.860 -0.356 -0.014", "O -1.895 -1.272 -0.818", "H -1.144 -0.562 1.492", "H -1.067 0.974 -0.494", "H -3.257 0.370 0.568", "H 2.787 -0.404 -0.306", "H 0.298 -1.258 -2.731", "H 0.911 -1.194 -1.280", "H 0.569 2.137 1.303", "H 2.175 2.243 1.484", "H 1.807 -0.964 0.745", "H 1.618 1.054 0.510", "H -0.878 -1.504 -1.355", "H -2.359 -2.098 -0.593"], "the products' complex": ["Si -0.548 -2.960 -0.641", "Br -2.874 0.516 -0.539", "O 1.267 2.098 0.614", "O -0.346 2.094 -1.381", "O 1.315 -0.386 1.421", "O -0.576 -1.545 0.259", "H -1.784 -3.735 -0.388", "H -0.438 -2.644 -2.084", "H 0.646 -3.693 -0.169", "H 0.968 2.705 1.316", "H 1.309 0.591 1.142", "H 2.154 2.409 0.360", "H -1.208 1.609 -1.098", "H -0.578 3.007 -1.637", "H 1.180 -0.427 2.386", "H 0.519 -0.881 0.948", "H 0.301 2.133 -0.578", "H -1.308 -0.893 0.069"]}, "notes_on_the_results": {"doubts": ["The highest point of the climb is held point 1, and no saddle, so the barrier is only a rough one."]}, "run_times": ["search by a learned potential (OrbMol-v2) plus a model of solvation, 2 runs (13 to 18 atoms): 310 to 1,300 s each on 16 vCPUs (AMD EPYC).", "convergence of saddles, with the descents to their ends, by B3LYP-D4 in C-PCM water, in PySCF, 2 runs (18 atoms): 377 to 732 s each on 4 vCPUs (AMD EPYC).", "relaxation of the lowest candidates by B3LYP-D4 in C-PCM water, in PySCF, 8 runs (2 to 18 atoms): 16 to 484 s each on 4 vCPUs (AMD EPYC).", "vibrations by B3LYP-D4 in C-PCM water, in PySCF, 5 runs (18 atoms): 188 to 260 s each on 16 vCPUs (AMD EPYC, Intel Xeon).", "search by a learned potential (OrbMol-v2) plus a model of solvation, 4 runs (2 to 6 atoms): 10 to 18 s each on 4 vCPUs (AMD EPYC, Intel Xeon).", "vibrations by B3LYP-D4 in C-PCM water, in PySCF, 5 runs (2 to 13 atoms): 7 to 149 s each on 4 vCPUs (AMD EPYC, Intel Xeon).", "def2-TZVPD single points in PySCF, in four functionals in SMD water, and in ωB97M-V also in C-PCM and a vacuum, 10 runs (2 to 18 atoms): 16 to 276 s each on 4 vCPUs (AMD EPYC, Intel Xeon)."]}